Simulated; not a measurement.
{"formula": "VNiPt2", "space_group": "P4/mmm", "property": "relaxed structure and formation energy", "method": {"name": "r²SCAN", "program": "dft", "known_error": "On magnetic metals in our tests, it missed measured formation enthalpies by 0.08 eV per atom and volumes by 2% on average. Its competing phases and elements may have used any of our builds. Put on one zero, their energies agreed within 0.13 meV per atom in nine of ten, but about one magnetic run in fifty ended in another state."}, "notes": ["A learned potential took the relaxation's first steps, and DFT finished it. No distortion of lower symmetry was looked for, except any that an order of spins or orbitals brings, so the crystal may be unstable against one.", "The values with spin–orbit coupling rest on a further run, with no atom moved and the spins started along c. All the others leave it out.", "The hull is built from a list of measured and predicted phases of these elements, in the same method. Most of those were relaxed by a learned potential and then loosely by DFT, which in a few left the potential's cell as it was.", "In our tests the cohesive energies of 22 transition metals missed by 0.4 eV per atom on average, and a compound carries its elements' errors in proportion.", "The states at the Fermi level are averaged over about 0.1 eV.", "The formation energy is relative to bcc V, ferromagnetic fcc Ni and fcc Pt.", "r²SCAN can give a metal moments that are too large, or that the real one lacks, and can choose the wrong order."], "structure": {"cell": {"a": 3.842, "c": 3.692}, "sites": [["V", "1a", 0, 0, 0], ["Ni", "1c", 0.5, 0.5, 0], ["Pt", "2e", 0, 0.5, 0.5]], "relaxed_in": "r²SCAN", "before_relaxation": {"source": "a calculated one from the Alexandria database", "space_group": "P4/mmm", "cell": {"a": 3.859, "c": 3.739}, "sites": [["V", "1a", 0, 0, 0], ["Ni", "1c", 0.5, 0.5, 0], ["Pt", "2e", 0, 0.5, 0.5]]}}, "values": {"formation_energy_eV_per_atom": -0.45, "energy_above_hull_meV_per_atom": 48, "cohesive_energy_eV_per_atom": 5.62, "band_gap_eV": 0.0, "states_at_fermi_level_per_eV_per_atom": 0.88, "unenhanced_sommerfeld_coefficient_mJ_per_K2_per_mol_of_atoms": 2.08, "density_g_per_cm3": 15.23, "volume_Å3_per_atom": 13.62, "magnetic_order": "ferrimagnetic", "kind_of_order_is_decided_in_this_method": true, "net_moment_μB_per_formula_unit": 1.16, "formation_energy_with_spin_orbit_eV_per_atom": -0.443, "band_gap_with_spin_orbit_eV": 0.0, "states_at_fermi_level_with_spin_orbit_per_eV_per_atom": 0.83, "dimensions_of_bonding": 3, "is_polar": false, "nearest_neighbours_Å": {"Ni–Pt": 2.66, "V–Pt": 2.66}, "neighbours": {"V": "8 Pt at 2.66 Å and 4 Ni at 2.72 Å [cuboctahedron]", "Ni": "8 Pt at 2.66 Å and 4 V at 2.72 Å [cuboctahedron]", "Pt": "4 V at 2.66 Å, 4 Ni at 2.66 Å and 4 Pt at 2.72 Å [cuboctahedron]"}, "shortest_distances_of_other_pairs_Å": {"V–V": 3.69, "Ni–Ni": 3.69}, "lowest_mixture_of_other_formulas": [{"formula": "VPt2", "space_group": "Immm", "share_of_atoms": 0.6, "formation_energy_eV_per_atom": -0.615, "structure_is_from": "the Materials Project"}, {"formula": "Ni3Pt", "space_group": "Pm-3m", "share_of_atoms": 0.2, "formation_energy_eV_per_atom": -0.09, "structure_is_from": "the Materials Project"}, {"formula": "VNi2Pt", "space_group": "I-4m2", "share_of_atoms": 0.2, "formation_energy_eV_per_atom": -0.38, "structure_is_from": "Alexandria"}], "energy_above_that_mixture_meV_per_atom": 13}, "notes_on_the_results": {"notes": ["The crystal lies 48 meV per atom above another structure of this formula, one from Alexandria in space group Pmmn. That structure has a formation energy of −0.498 eV per atom and 13.4 Å³ per atom, and is listed with 8 atoms in its primitive cell. On its own mesh of k-points, that structure's gap is zero in r²SCAN."]}, "run_times": {"relaxation_and_ground_state": ["The learned potential PET-OMat, first guess at the structure, which DFT may not use (4 atoms): 13 s on 4 vCPUs (AMD EPYC).", "r²SCAN single point, 2 runs (4 atoms, spin-polarised): 50 s (150 k-points) and 88 s (784 k-points, light settings) on 4 vCPUs (Intel Xeon).", "r²SCAN relaxation (4 atoms, 686 k-points, spin-polarised, 4 steps): 12 s on 4 vCPUs (Intel Xeon).", "r²SCAN relaxation, 2 runs (spin-polarised, 5 steps): 20 s (8 atoms, 384 k-points) and 31 s (4 atoms, 3,744 k-points) on 16 vCPUs (Intel Xeon).", "r²SCAN single point, 12 runs: from 5 s (4 atoms, 784 k-points, light settings) to 1.7 min (8 atoms, 10×10×10 k-mesh, spin-polarised) on 4 vCPUs (Intel Xeon), summing to 4.5 min.", "r²SCAN single point (16 atoms, 224 k-points, spin-polarised, light settings): 13 s on 16 vCPUs (AMD EPYC).", "r²SCAN single point with band energies (4 atoms, 3,744 k-points, bands at 354 k-points, spin-polarised): 19 s on 16 vCPUs (Intel Xeon).", "r²SCAN single point with density of states (4 atoms, 2,662 k-points, spin-polarised): 29 s on 4 vCPUs (Intel Xeon).", "r²SCAN+SOC single point with density of states (4 atoms, 2,662 k-points): 44 s on 16 vCPUs (Intel Xeon).", "Together these used 65 vCPU-minutes."]}}